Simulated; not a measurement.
{"formula": "RbK2AgF4", "space_group": "Cmcm", "property": "effective masses", "method": {"name": "r²SCAN without spin–orbit coupling or phonons, as the bare bands' conductivity masses, averaged over each edge's carriers at 300 K", "program": "The DFT code and BoltzTraP2 26.3.1", "known_error": "We have no test on bands as narrow as its holes', whose masses depend strongly on the functional, and whose real carriers often hop as small polarons, while in our tests the electrons' masses of 12 semiconductors were 8% off HSE06's."}, "notes": ["A carrier's mass is the harmonic mean over directions.", "The distance to the next band is the least at one k-point, among the states within 0.1 eV of the edge.", "Values are capped at 50 mₑ. A heavier mass is only rough, and the interpolation's noise can make it far too light.", "Coordinates of k are in the reciprocal axes of the conventional cell.", "The remaining notes are on the crystal's structure and ground state.", "r²SCAN puts Cu's and Ag's filled d levels too high, so such a compound's gap is typically 1 to 2 eV too narrow, and can close."], "structure": {"cell": {"a": 3.806, "b": 12.881, "c": 12.827}, "sites": [["Rb", "4c", 0, 0.1279, 0.25], ["K", "8f", 0, 0.3722, 0.0426], ["Ag", "4c", 0, 0.865, 0.25], ["F", "4a", 0, 0, 0], ["F", "4c", 0, 0.4649, 0.25], ["F", "8f", 0, 0.2585, 0.6222]], "relaxed_in": "r²SCAN", "starting_structure": "a calculated one from the Alexandria database"}, "values": {"electron_mass_mₑ": 0.67, "electron_masses_by_direction_mₑ": {"along b": 0.63, "along a": 0.64, "along c": 0.74}, "electron_density_of_states_mass_mₑ": 0.66, "effective_density_of_conduction_states_at_300_K_per_cm3": 1.3e+19, "conduction_bottom_at": "Γ", "distance_to_the_next_conduction_band_eV": 0.42, "hole_mass_mₑ": 5.4, "hole_masses_by_direction_mₑ": {"along a": 1.8, "along c": "over 50", "along b": "over 50"}, "hole_density_of_states_mass_mₑ": 13, "effective_density_of_valence_states_at_300_K_per_cm3": 1.2e+21, "valence_top_at": "zone-boundary point k = (0, 1, 0)", "distance_to_the_next_valence_band_eV": 0.0}, "ground_state": {"method": "r²SCAN", "program": "dft", "energy_above_hull_meV_per_atom": 58, "magnetic_order": "none"}, "notes_on_the_results": {"notes": ["The valence band comes within 0.02 eV of its top at Γ too.", "Holes, whose edge lies at the zone-boundary point k = (0, 1, 0): 1.80 mₑ along a, 630 along c and 920 along b, with a harmonic mean of 5.37. Their band comes within 0.02 eV of that edge at Γ, where the gap counts as direct. Their density-of-states mass, with all bands and valleys, is 13.3 mₑ. Two bands meet at the edge, to within 5 meV."]}, "run_times": {"this_property": ["r²SCAN single point with band energies, 5 runs (16 atoms, 40 k-points): from 11 s (bands at 50 k-points) to 30 s (bands at 320 k-points) on 16 vCPUs (Intel Xeon), summing to 91 s.", "r²SCAN single point with band energies (16 atoms, 40 k-points, bands at 18 k-points): 20 s on 4 vCPUs (Intel Xeon).", "BoltzTraP2, band interpolation and Boltzmann transport (16 atoms, 8 bands, 303 irreducible k-points): 9 s on 4 vCPUs (AMD EPYC).", "Together these used 26 vCPU-minutes."]}}